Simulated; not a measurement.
{"formula": "La4Al3Si", "space_group": "Pmm2", "property": "relaxed structure and formation energy", "method": {"name": "r²SCAN", "program": "dft", "known_error": "On alloys and other crystals with few anions or none in our tests, it missed measured formation enthalpies by 0.05 eV per atom and volumes by 1.5% on average. Its competing phases and elements may have used any of our builds. Put on one zero, their energies agreed within 0.13 meV per atom in nine of ten, but about one magnetic run in fifty ended in another state."}, "notes": ["A learned potential took the relaxation's first steps, and DFT finished it. No distortion of lower symmetry was looked for, except any that an order of spins or orbitals brings, so the crystal may be unstable against one.", "The hull is built from a list of measured and predicted phases of these elements, in the same method. Most of those were relaxed by a learned potential and then loosely by DFT, which in a few left the potential's cell as it was.", "The states at the Fermi level are averaged over about 0.1 eV.", "A label such as La1 counts that element's sites, in the structure's order.", "The formation energy is relative to double hcp La, fcc Al and diamond Si.", "Our list of phases has no other structure of this formula, so none was compared.", "r²SCAN can give a metal moments that are too large, or that the real one lacks, and can choose the wrong order."], "structure": {"cell": {"a": 4.249, "b": 4.643, "c": 11.692}, "sites": [["La", "1a", 0, 0, 0], ["La", "1b", 0, 0.5, 0.4991], ["La", "1c", 0.5, 0, 0.278], ["La", "1d", 0.5, 0.5, 0.7889], ["Al", "1a", 0, 0, 0.709], ["Al", "1b", 0, 0.5, 0.2012], ["Al", "1c", 0.5, 0, 0.5755], ["Si", "1d", 0.5, 0.5, 0.0737]], "relaxed_in": "r²SCAN", "before_relaxation": {"source": "a calculated one from the Alexandria database", "space_group": "Pmm2", "cell": {"a": 4.211, "b": 4.584, "c": 11.748}, "sites": [["La", "1a", 0, 0, 0], ["La", "1b", 0, 0.5, 0.497], ["La", "1c", 0.5, 0, 0.2798], ["La", "1d", 0.5, 0.5, 0.7898], ["Al", "1a", 0, 0, 0.7101], ["Al", "1b", 0, 0.5, 0.2014], ["Al", "1c", 0.5, 0, 0.575], ["Si", "1d", 0.5, 0.5, 0.0726]]}}, "values": {"formation_energy_eV_per_atom": -0.534, "energy_above_hull_meV_per_atom": 33, "cohesive_energy_eV_per_atom": 4.43, "band_gap_eV": 0.0, "states_at_fermi_level_per_eV_per_atom": 0.7, "unenhanced_sommerfeld_coefficient_mJ_per_K2_per_mol_of_atoms": 1.64, "density_g_per_cm3": 4.79, "volume_Å3_per_atom": 28.83, "magnetic_order": "antiferromagnetic", "kind_of_order_is_decided_in_this_method": true, "net_moment_μB_per_formula_unit": 0.0, "dimensions_of_bonding": 3, "is_polar": true, "nearest_neighbours_Å": {"Al–Si": 2.6, "Al–Al": 2.64, "La–Si": 3.26, "La–Al": 3.27}, "neighbours": {"La1": "4 Si at 3.26 Å, 3 Al (2 at 3.31 and 1 at 3.40 Å) and 6 La (2 at 3.88 and 4 at 4.00 Å)", "La2": "7 Al (4 at 3.27, 2 at 3.38 and 1 at 3.48 Å) and 6 La (2 at 4.00 and 4 at 4.07 Å)", "La3": "5 Al (4 at 3.27 and 1 at 3.48 Å), 2 Si at 3.33 Å and 6 La (2 at 3.88 and 4 at 4.07 Å)", "La4": "6 Al (4 at 3.28 and 2 at 3.41 Å), 1 Si at 3.33 Å and 6 La at 4.00 Å", "Al1 and Al3": "2 Al at 2.64 Å (107° apart) and 7 La at 3.27 to 3.48 Å", "Al2": "2 Si at 2.60 Å (110° apart) and 7 La (4 at 3.27, 2 at 3.31 and 1 at 3.48 Å)", "Si": "2 Al at 2.60 Å (110° apart) and 7 La (4 at 3.26 and 3 at 3.33 Å)"}, "lowest_mixture_of_other_formulas": [{"formula": "LaAl", "space_group": "Cmcm", "share_of_atoms": 0.5, "formation_energy_eV_per_atom": -0.466, "structure_is_from": "the Materials Project"}, {"formula": "La2AlSi", "space_group": "Amm2", "share_of_atoms": 0.5, "formation_energy_eV_per_atom": -0.667, "structure_is_by_analogy": true}], "energy_above_that_mixture_meV_per_atom": 33}, "notes_on_the_results": {"notes": ["The relaxed crystal is itself among the listed phases, one from Alexandria."]}, "run_times": {"relaxation_and_ground_state": ["The learned potential PET-MAD, first guess at the structure, which DFT may not use (8 atoms): 13 s on 4 vCPUs (Intel Xeon).", "r²SCAN single point, 5 runs (8 atoms): from 13 s (168 k-points, light settings) to 40 s (224 k-points, spin-polarised, light settings) on 4 vCPUs (AMD EPYC), summing to 2.5 min.", "r²SCAN single point, 12 runs (spin-polarised): from 11 s (16 atoms, 72 k-points, light settings) to 55 s (16 atoms, 216 k-points) on 16 vCPUs (AMD EPYC), summing to 6.5 min.", "r²SCAN relaxation (8 atoms, 160 k-points, spin-polarised, 6 steps): 35 s on 16 vCPUs (AMD EPYC).", "r²SCAN single point with band energies (16 atoms, 216 k-points, bands at 116 k-points, spin-polarised): 1.9 min on 16 vCPUs (AMD EPYC).", "Together these used 2.6 vCPU-hours."]}}